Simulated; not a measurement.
{"formula": "ScHf5", "space_group": "Cm", "property": "Bader charges", "method": {"name": "r²SCAN, with Bader's analysis of the density", "program": "our DFT code", "known_error": "In our tests on over 100 crystals, our DFT code's and VASP's mean charges of an element differed by 0.01 e in the median, and by about 0.3 e at most, in perchlorates, where our DFT code's match a calculation with all the electrons."}, "notes": ["Sites are numbered by element in the order of the structure's list, and are given only where an element's atoms differ by 0.05 e or more.", "A Bader charge is not an oxidation state: in a salt it's usually smaller, and in an alloy it also counts how the atoms share the space.", "Our own script averages the atoms' charges, and gives any maximum of the density on a bond between two like atoms of a non-metal or metalloid to those atoms.", "Electrons between the atoms, as in an electride, count as an atom's unless the density has a maximum there.", "The values leave out spin–orbit coupling."], "structure": {"cell": {"a": 11.519, "b": 3.206, "c": 7.517, "beta": 103.11}, "sites": [["Sc", "2a", 0, 0, 0], ["Hf", "2a", 0.0556, 0, 0.6114], ["Hf", "2a", 0.3318, 0, 0.6676], ["Hf", "2a", 0.3905, 0, 0.282], ["Hf", "2a", 0.6696, 0, 0.3363], ["Hf", "2a", 0.7242, 0, 0.9476]], "relaxed_in": "r²SCAN", "starting_structure": "a calculated one from the Alexandria database"}, "values": {"mean_charges_e": {"Sc": 1.2, "Hf": -0.24}, "charges_of_unlike_sites_e": {"Hf1": -0.11, "Hf2": -0.24, "Hf3": -0.3, "Hf4": -0.2, "Hf5": -0.34}, "mean_basin_volumes_Å3": {"Sc": 13.2, "Hf": 24.4}}, "ground_state": {"method": "r²SCAN", "program": "our DFT code", "energy_above_hull_meV_per_atom": 6, "magnetic_order": "none"}, "notes_on_the_results": {"notes": ["The remaining notes are on the crystal's structure and ground state.", "The crystal lies 6 meV per atom above another structure of this formula, one from the Materials Project in space group P-62m."]}, "run_times": {"this_property": ["Our DFT code, r²SCAN single point with Bader charges (6 atoms, 750 k-points): 88 s on 4 vCPUs (AMD EPYC)."]}}